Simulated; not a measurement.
{"formula": "YVO2(SeO3)2", "space_group": "Aem2", "property": "Seebeck coefficient against doping and temperature", "of": {"carriers": "electrons"}, "method": {"name": "Boltzmann equation at a constant relaxation time, on HSE06's bands with spin–orbit coupling, as our own script fitted them to its levels and r²SCAN's", "program": "The DFT code and BoltzTraP2 26.3.1", "known_error": "In our only tests with gaps over 1 eV in r²SCAN, on three oxides and TiCoSb, whose gaps reach 2.2 eV, it fell short of all 14 measured coefficients, typically by a third. Our checks add no k-points between the lines that a note describes, so a value can occasionally be off by several times what they show, above all where many bands cross near an edge, as in a supercell."}, "notes": ["Each mass is that of one parabolic band with as many electrons and the same conductivity or Seebeck coefficient.", "While one sign of carrier conducts, the coefficient depends on how the relaxation time changes with energy, and not on its length. The second set of values has scattering in proportion to the density of states, which in doped crystals missed measurements by more, nearly always falling short, and sometimes had the wrong sign.", "The highest power factor is sought among the dopings of 10¹⁷ to 10²¹ per cm³ that give the coefficient the carriers' own sign, and leave the Fermi level within 0.5 eV of the gap.", "Doping only moves the Fermi level in the static crystal's bands, which is crude at 10²¹ per cm³. Phonon drag and polarons are left out, and whether the crystal can be so doped or so heated isn't calculated.", "The remaining notes are on the crystal's structure and ground state.", "The gap in r²SCAN is typically 20 to 30% too narrow, by our tests."], "caution": "Some of these results are doubtful; see the notes after them.", "structure": {"cell": {"a": 10.58, "b": 7.255, "c": 8.055}, "sites": [["Y", "4a", 0, 0, 0], ["V", "4b", 0.5, 0, 0.0095], ["Se", "4c", 0.2021, 0.25, 0.311], ["Se", "4c", 0.2738, 0.25, 0.8523], ["O", "4b", 0.5, 0, 0.2079], ["O", "4c", 0.1229, 0.25, 0.9269], ["O", "4c", 0.1375, 0.25, 0.5093], ["O", "4c", 0.4664, 0.25, 0.4711], ["O", "8d", 0.1122, 0.0697, 0.2433], ["O", "8d", 0.3242, 0.0626, 0.9665]], "relaxed_in": "r²SCAN", "starting_structure": "a measured one from the Crystallography Open Database"}, "values": {"net_doping_per_cm3": [1e+18, 1e+19, 1e+20, 1e+21], "seebeck_coefficient_microvolt_per_K": {"300 K": [-713, -514, -316, -109], "600 K": [-750, -551, -352, -146], "900 K": [-768, -569, -370, -164]}, "seebeck_coefficient_with_scattering_by_density_of_states_microvolt_per_K": {"300 K": [-738, -540, -344, -146], "600 K": [-789, -591, -392, -185], "900 K": [-805, -607, -408, -199]}, "seebeck_coefficient_by_axis_microvolt_per_K": {"a": {"300 K": [null, null, null, null], "600 K": [null, null, null, null], "900 K": [null, null, null, null]}, "b": {"300 K": [-715, -516, -317, -110], "600 K": [-750, -552, -352, -146], "900 K": [-768, -569, -370, -164]}, "c": {"300 K": [null, null, null, null], "600 K": [null, null, null, null], "900 K": [null, null, null, null]}}, "conductivity_over_relaxation_time_1e18_per_ohm_m_s": {"300 K": [0.012, 0.12, 1.2, 11], "600 K": [0.011, 0.11, 1.1, 11], "900 K": [0.011, 0.11, 1.1, 11]}, "conductivity_over_relaxation_time_by_axis_1e18_per_ohm_m_s": {"a": {"300 K": [null, null, null, null], "600 K": [null, null, null, null], "900 K": [null, null, null, null]}, "b": {"300 K": [0.035, 0.35, 3.5, 34], "600 K": [0.034, 0.34, 3.4, 33], "900 K": [0.033, 0.33, 3.3, 33]}, "c": {"300 K": [null, null, null, null], "600 K": [null, null, null, null], "900 K": [null, null, null, null]}}, "fermi_level_above_the_conduction_band_bottom_eV": {"300 K": [-0.16, -0.1, -0.04, 0.05], "600 K": [-0.35, -0.23, -0.11, 0.04], "900 K": [-0.56, -0.38, -0.2, 0.02]}, "conductivity_mass_in_electron_masses": {"300 K": [2.4, 2.4, 2.4, 2.5], "600 K": [2.5, 2.5, 2.5, 2.5], "900 K": [2.5, 2.5, 2.5, 2.6]}, "seebeck_mass_in_electron_masses": {"300 K": [5.5, 5.5, 5.4, 4.0], "600 K": [3.6, 3.6, 3.6, 2.9], "900 K": [2.8, 2.8, 2.7, 2.3]}, "highest_power_factor_over_relaxation_time_1e10_W_per_m_K2_s": {"300 K": 17, "600 K": 25, "900 K": 30}, "doping_at_that_power_factor_per_cm3": {"300 K": 4e+20, "600 K": 7e+20, "900 K": 8e+20}, "seebeck_coefficient_at_that_power_factor_microvolt_per_K": {"300 K": -184, "600 K": -185, "900 K": -186}, "gap_of_these_bands_eV": 2.57}, "ground_state": {"method": "r²SCAN", "program": "dft", "energy_above_hull_meV_per_atom": 14, "magnetic_order": "none"}, "notes_on_the_results": {"notes": ["The bands are r²SCAN's, corrected by a fit to HSE06's own levels at 37 k-points. Near the edges the fit misses a point that is left out of it by about 8 meV, on average.", "The bands have a gap of 2.57 eV, against a gap of 1.47 eV in r²SCAN with spin–orbit coupling.", "Within 0.3 eV of their bottom, the conduction bands have minima at the zone-boundary point k = (0, 0, 1) (one valley). Here k is in the reciprocal axes of the conventional cell. Valleys with a barrier of under 15 meV between them count as one. Where two bands cross, the interpolation can make the crossing look like a valley.", "The sums count the calculated bands' states within 1.2 eV of the band edges, with BoltzTraP2's limit on the Fermi function's argument (fd._FD_XMAX) set to 60. For the second set, our script finds the mean squared velocity at each energy in bins of 0.005 meV, on up to eight randomly shifted k-meshes.", "BoltzTraP2 interpolated the bands from 321 k-points that symmetry leaves distinct, and misses further points near the edges by about 1 meV. The crystal's lattice planes lie up to 10.6 Å apart, so each k-point near a band edge was put on a line of 12 across the zone, at right angles to those planes. As a check, the sums were repeated with lines of half as many, and with a Fourier series that is smoother from one line to the next, each time with other random shifts. That changes the given tables of Seebeck coefficients and conductivities by 4% or less, with a coefficient's size taken as at least 86 μV/K and at most 500. Any that it changes by over 5%, or doesn't give, is null, as is an axis's coefficient wherever its conductivity is. So is any mass or power factor that rests on one, or itself changes by over 10%, or whose best doping isn't settled. The values along an axis are null wherever it conducts under 2% as well as the best, since the fit's errors of a few meV can exceed the bands' own dispersion along it.", "The values without an axis are for grains of all orientations side by side. It can conduct under 5% as well along a and along c as it does at best, so the coefficient there is of little use."]}, "run_times": {"this_property": ["r²SCAN+SOC single point with band energies, 5 runs (24 atoms, 48 k-points): from 19 s (bands at 4 k-points) to 63 s (bands at 71 k-points) on 16 vCPUs (AMD EPYC), summing to 3.5 min.", "Gaussian-process model of a hybrid's correction to the bands, 3 runs: 1 to 2 s each on 4 vCPUs (AMD EPYC), summing to 5 s.", "HSE06+SOC single point with band energies, 5 runs (24 atoms, 16 k-points, bands at 6 k-points, light settings): 2.0 to 2.2 min each on 32 vCPUs (AMD EPYC), summing to 11 min.", "r²SCAN+SOC single point with band energies, 3 runs (24 atoms, 48 k-points, bands at 63 k-points): 80 s to 5.2 min each on 16 vCPUs (Intel Xeon), summing to 8.4 min.", "BoltzTraP2, band interpolation and Boltzmann transport, 3 runs (24 atoms, 18 bands): from 13 s to 19 s (both of those: 321 irreducible k-points) on 4 vCPUs (AMD EPYC), summing to 47 s.", "BoltzTraP2, band interpolation and search for valleys (24 atoms, 18 bands, 138 irreducible k-points): 3 s on 4 vCPUs (AMD EPYC).", "Together these used 8.9 vCPU-hours."]}}